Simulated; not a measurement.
{"formula": "LaF3", "space_group": "Pmmn", "property": "surface energy and band edges", "of": {"face": "(0 1 0)", "termination": "half a plane of F, with LaF at 1.33 Å beneath it as cut"}, "method": {"name": "r²SCAN on a slab, with HSE06 for the band edges that are marked so", "program": "dft", "known_error": "In our tests on ten faces, ionisation energies were on average 0.4 eV off in HSE06 and 0.8 in r²SCAN, and up to 1.1 and 1.7 too low (MgO), and seven faces' affinities 0.3 and 0.4 eV off on average, and up to 0.9 and 1.2; the surface energy is untested."}, "notes": ["The band edges are the crystal's own, and leave out the face's states in the gap.", "The cut leaves half of one plane on each side, and a face that ends in a whole plane can have very different values.", "The cut breaks 31.2 La–F (2.45 to 2.88 Å) bonds per nm², for the two new faces together.", "The slab is bare and stoichiometric. A learned potential (PET-OMat) chose its cut and starting positions, from which r²SCAN relaxed it, with its middle held. A reconstruction may have been missed.", "The remaining notes are on the crystal's structure and ground state.", "The gap of a halide in r²SCAN is typically 25 to 35% too narrow, by our tests."], "caution": "Some of these results are doubtful; see the notes after them.", "structure": {"origin_choice": 2, "cell": {"a": 4.149, "b": 5.262, "c": 4.642}, "sites": [["La", "2a", 0.25, 0.25, 0.224], ["F", "2b", 0.25, 0.75, 0.116], ["F", "4e", 0.25, 0.0031, 0.6715]], "relaxed_in": "r²SCAN", "starting_structure": "a calculated one from the Materials Project", "slab": {"atoms": 32, "thickness_A": 21.0, "surface_cell": {"a": 4.15, "b": 4.64, "gamma": 90.0}}}, "values": {"surface_energy_J_per_m2": 0.93, "ionisation_energy_eV": 8.73, "electron_affinity_eV": 2.46, "ionisation_energy_hse06_eV": 9.79, "electron_affinity_hse06_eV": 0.99, "gap_at_face_eV": 5.71, "filled_surface_states_above_valence_top_eV": 0.56, "tensile_surface_stress_averaged_over_directions_N_per_m": 1.2, "outer_atoms_move_out_from_slab_middle_A": {"F": -0.13}}, "measured": ["Measured on LaF3 (P-3c1): ionisation energy 11.7 eV (film, ultraviolet photoemission threshold)."], "ground_state": {"method": "r²SCAN", "program": "dft", "energy_above_hull_meV_per_atom": 95, "magnetic_order": "none"}, "notes_on_the_results": {"notes": ["The gap is wider than any in our tests, so the band edges may be off by more than in those.", "The remaining notes are on the crystal's structure and ground state.", "The crystal lies 95 meV per atom above another structure of this formula, a measured one (COD 9017319) in space group P-3c1."]}, "run_times": {"this_property": ["The learned potential PET-OMat, first guess at the structure, which DFT may not use (8 atoms): 9 s on 4 vCPUs (Intel Xeon).", "The learned potential PET-OMat, screening and relaxations of candidate slabs, 3 runs (at most 128 atoms): from 61 s (1 face) to 5.1 min (12 faces) on 16 vCPUs (AMD EPYC), summing to 7.5 min.", "r²SCAN relaxation in a fixed cell, 6 runs (cell with vacuum): from 17 s (32 atoms, 12 k-points, 8 steps) to 60 s (48 atoms, 12 k-points, 13 steps) on 16 vCPUs, summing to 3.0 min.", "r²SCAN single point, 6 runs: from 4 s (8 atoms, 5×5×5 k-mesh) to 34 s (32 atoms, 15 k-points, cell with vacuum) on 4 vCPUs, summing to 75 s.", "r²SCAN single point, 4 runs (cell with vacuum): from 8 s (32 atoms, 25 k-points) to 20 s (48 atoms, 15 k-points) on 16 vCPUs (AMD EPYC), summing to 50 s.", "r²SCAN single point with band energies, 3 runs (cell with vacuum): from 27 s (48 atoms, 15 k-points, bands at 29 k-points) to 35 s (32 atoms, 25 k-points, bands at 33 k-points) on 16 vCPUs, summing to 94 s.", "r²SCAN single point with band energies, 2 runs (8 atoms, bands at 1 k-point): 5 s (54 k-points) and 6 s (90 k-points) on 4 vCPUs (Intel Xeon).", "HSE06 single point, 2 runs: 6 s (8 atoms, 54 k-points) and 17 s (24 atoms, 9 k-points, cell with vacuum) on 16 vCPUs (AMD EPYC).", "HSE06 single point with band energies (8 atoms, 54 k-points, bands at 1 k-point): 7 s on 16 vCPUs (AMD EPYC).", "Together these used 3.7 vCPU-hours.", "These runs were for 3 cuts of its faces together."]}}